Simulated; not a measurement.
{"formula": "BaSr3Pt", "space_group": "Cmc2_1", "property": "relaxed structure and formation energy", "method": {"name": "r²SCAN+rVV10", "program": "our DFT code", "known_error": "On layered crystals in our tests, it missed measured formation enthalpies by 0.08 eV per atom and volumes by 1.9% on average. Its competing phases and elements may have used any of our builds. Put on one zero, their energies agreed within 0.13 meV per atom in nine of ten, but about one magnetic run in fifty ended in another state."}, "notes": ["A learned potential took the relaxation's first steps, and DFT finished it. No distortion of lower symmetry was looked for, except any that an order of spins or orbitals brings, so the crystal may be unstable against one.", "The values with spin–orbit coupling rest on a further run, with no atom moved. All the others leave it out. In our tests on six compounds, our DFT code and VASP differed by 0.01 eV per atom on average in the coupling's effect on the formation energy.", "The hull is built from a list of measured and predicted phases of these elements, in the same method. Most of those were relaxed by a learned potential and then loosely by DFT, which in a few left the potential's cell as it was.", "In our tests the cohesive energies of 22 transition metals missed by 0.4 eV per atom on average, and a compound carries its elements' errors in proportion.", "The states at the Fermi level are averaged over about 0.1 eV.", "A label such as Sr1 counts that element's sites, in the structure's order.", "The formation energy is relative to bcc Ba, fcc Sr (ferromagnetic in r²SCAN+rVV10, unlike the real metal; the moments lower that metal by about 8 meV per Sr atom) and fcc Pt."], "caution": "Some of these results are doubtful; see the notes after them.", "structure": {"cell": {"a": 8.578, "b": 15.205, "c": 7.16}, "sites": [["Ba", "4a", 0, 0.0847, 0], ["Sr", "4a", 0, 0.4151, 0.4464], ["Sr", "8b", 0.2465, 0.3261, 0.9739], ["Pt", "4a", 0, 0.2498, 0.2276]], "relaxed_in": "r²SCAN+rVV10", "before_relaxation": {"source": "a calculated one from the Open Quantum Materials Database", "space_group": "Cmc2_1", "cell": {"a": 8.584, "b": 15.11, "c": 7.128}, "sites": [["Ba", "4a", 0, 0.083, 0], ["Sr", "4a", 0, 0.4157, 0.4626], ["Sr", "8b", 0.2471, 0.3283, 0.9833], ["Pt", "4a", 0, 0.251, 0.2381]]}}, "values": {"formation_energy_eV_per_atom": -0.434, "energy_above_hull_meV_per_atom": 3, "cohesive_energy_eV_per_atom": 3.27, "band_gap_eV": 0.0, "states_at_fermi_level_per_eV_per_atom": 0.63, "unenhanced_sommerfeld_coefficient_mJ_per_K2_per_mol_of_atoms": 1.49, "density_g_per_cm3": 4.23, "volume_Å3_per_atom": 46.69, "magnetic_order": "none", "formation_energy_with_spin_orbit_eV_per_atom": -0.407, "band_gap_with_spin_orbit_eV": 0.0, "states_at_fermi_level_with_spin_orbit_per_eV_per_atom": 0.67, "dimensions_of_bonding": 2, "is_polar": true, "nearest_neighbours_Å": {"Sr–Pt": 2.96, "Ba–Pt": 2.99}, "neighbours": {"Ba": "1 Pt at 2.99 Å", "Sr1": "1 Pt at 2.96 Å", "Sr2": "2 Pt at 3.02 and 3.03 Å (135° apart)", "Pt": "5 Sr (1 at 2.96, 2 at 3.02 and 2 at 3.03 Å) and 1 Ba at 2.99 Å"}, "lowest_mixture_of_other_formulas": [{"formula": "Sr6Pt", "space_group": "Pnma", "share_of_atoms": 0.509, "formation_energy_eV_per_atom": -0.323, "structure_is_from": "Alexandria"}, {"formula": "Ba2SrPt", "space_group": "Immm", "share_of_atoms": 0.4, "formation_energy_eV_per_atom": -0.539, "structure_is_from": "our own calculations"}, {"formula": "Sr7Pt3", "space_group": "Pnma", "share_of_atoms": 0.091, "formation_energy_eV_per_atom": -0.628, "structure_is_from": "the Materials Project"}], "energy_above_that_mixture_meV_per_atom": 3}, "notes_on_the_results": {"notes": ["The strongest bonds, judged by their lengths, form layers, and the shortest contact between those is Ba–Ba at 4.41 Å.", "Another structure of this formula, one from OQMD in space group I4mm, lies 4 meV per atom below the crystal, which counts as a tie, and has nearly the same volume.", "No moments survive from a start with parallel spins.", "The Ba–Ba contact of 4.41 Å isn't counted as a bond, but is at most 5% longer than the bonds in Ba metal, so the crystal's bonding may well be three-dimensional after all."]}, "run_times": {"relaxation_and_ground_state": ["The learned potential PET-MAD, first guess at the structure, which DFT may not use (10 atoms): 14 s on 4 vCPUs (AMD EPYC).", "Our DFT code, r²SCAN+rVV10 single point, 2 runs (10 atoms): 21 s (80 k-points, light settings) and 1.8 min (24 k-points, spin-polarised) on 4 vCPUs (AMD EPYC).", "Our DFT code, r²SCAN+rVV10 single point (10 atoms, 80 k-points, spin-polarised, light settings): 13 s on 16 vCPUs (AMD EPYC).", "Our DFT code, r²SCAN+rVV10 relaxation, 2 runs (10 atoms): 19 s (192 k-points, 2 steps) and 23 s (90 k-points, 5 steps) on 16 vCPUs (AMD EPYC).", "Our DFT code, r²SCAN+rVV10 single point with band energies (10 atoms, 96 k-points, bands at 114 k-points): 18 s on 16 vCPUs (AMD EPYC).", "Our DFT code, r²SCAN+rVV10 single point with density of states (10 atoms, 48 k-points, 384-point k-mesh for the density of states): 18 s on 16 vCPUs (AMD EPYC).", "Our DFT code, r²SCAN+rVV10+SOC single point with density of states (10 atoms, 48 k-points, 384-point k-mesh for the density of states): 75 s on 16 vCPUs (AMD EPYC).", "Together these used 54 vCPU-minutes."]}}